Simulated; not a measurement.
{"formula": "FePtO2", "space_group": "R-3m", "property": "electric field gradients and quadrupole couplings", "method": {"name": "r²SCAN+U (U = 2.5 eV on Fe)", "program": "dft", "known_error": "In our tests on 74 crystals, none a known magnet or with a U, 83 quadrupole couplings lay typically 10% from the measured ones, but small ones can be far off, and in four salts with nearly degenerate d orbitals Fe's Mössbauer splittings were mostly 1.6 to 3 times too large."}, "notes": ["The gradients are for atoms at rest. Vzz is the tensor's principal value of largest size. A coupling is the size of eQVzz/h, for the isotope's tabulated quadrupole moment Q (Stone, IAEA, INDC(NDS)-0833, 2021).", "Spin–orbit coupling is left out, which can move the gradients at and beside Pt. In our tests it moved some heavy elements' by next to nothing, and Bi's in Bi₂Se₃ by over half.", "The gradients are those of the magnetic state, whose order, uneven filling of the orbitals or slight distortion can give a site a gradient or an asymmetry that the structure's symmetry forbids. Where it makes a site's atoms differ, the largest is given. An NQR line leaves out the hyperfine field of that order, which would split it.", "The remaining notes are on the crystal's structure and ground state.", "r²SCAN+U can choose the wrong magnetic order, or give one to a crystal that really has none."], "caution": "Some of these results are doubtful; see the notes after them.", "structure": {"cell": {"a": 2.959, "c": 18.379}, "sites": [["Fe", "3a", 0, 0, 0], ["Pt", "3b", 0, 0, 0.5], ["O", "6c", 0, 0, 0.3907]], "relaxed_in": "r²SCAN+U (U = 2.5 eV on Fe)", "starting_structure": "a calculated one from the Open Quantum Materials Database"}, "values": {"sites": {"Fe": {"Vzz_1e21_V_per_m2": 2.16, "asymmetry": 0.06}, "Pt": {"Vzz_1e21_V_per_m2": null}, "O": {"Vzz_1e21_V_per_m2": 6.61, "asymmetry": 0.11, "Vzz_axis": "along c (towards a neighbouring Pt)", "isotope": "17O", "quadrupole_coupling_size_MHz": 4.09, "highest_NQR_line_MHz": 1.23}}}, "ground_state": {"method": "r²SCAN+U", "program": "dft", "energy_above_hull_meV_per_atom": 72, "magnetic_order": "antiferromagnetic"}, "notes_on_the_results": {"notes": ["In 10²¹ V/m², Vzz comes out as −1.44 (asymmetry 0.22) at Pt. That isn't given as a value, since it's what is left of large parts that cancel, on which our codes have disagreed.", "Among the atoms of O, Vzz lies along 2 different directions.", "By Löwdin's projections, O's p orbital along the axis of Vzz holds 1.61 electrons, and the two across it 1.77 each on average. These counts move charge from anions to cations, so they compare only between sites with like neighbours, and to about 0.03 electron. In our tests an imbalance of under 0.2 electron followed the gradient poorly.", "At Fe, a coarser mesh of k-points may change the gradient by up to a quarter, or by 0.04 × 10²¹ V/m² where it is small.", "The remaining notes are on the crystal's structure and ground state.", "In its magnetic order, a distortion strains the crystal by up to 0.3% and shifts atoms by up to 0.01 Å, which is averaged out in the structure that is given.", "The electrons with a U may settle in several states, and this is the lowest that a search found in this cell.", "The crystal comes out as a metal with its U, which suits insulators: a U favours moments, and an order of charges or orbitals that would open a gap can be missed."]}, "run_times": {"this_property": ["r²SCAN+U single point with electric field gradients, 2 runs (16 atoms, spin-polarised): 83 s (480 k-points) and 2.2 min (1,056 k-points) on 16 vCPUs (AMD EPYC).", "r²SCAN+U single point (16 atoms, 1,568 k-points, spin-polarised): 3.6 min on 16 vCPUs (AMD EPYC).", "Together these used 1.9 vCPU-hours."]}}